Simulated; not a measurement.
{"material": "AuPb₃ on SiGe(001)", "family": "metallic compounds on silicon and germanium", "design": {"semiconductor": "SiGe", "face": "(001)", "contact": "AuPb3"}, "name": "AuPb₃ on SiGe(001)", "semiconductor": "SiGe", "semiconductor_face": "(001)", "contact": "AuPb3", "contact_structure": "relaxed from COD 1510273", "contact_space_group": "I-42m", "spin": "none, so any magnetic order is left out", "terminating_element": null, "segregated_element": null, "method": "Periodic cells of alternating semiconductor and contact, each with two interfaces and its own orientation of the contact, which takes the strain. The learned potential PET-MAD chose each cell's endings and arrangement. Our DFT code then relaxed all but the semiconductor's middle in r²SCAN (PAW, 480 eV). That build's own runs of the bulk crystals set its energies and levels against tables of the crystals' lattices, energies of formation and HSE06 band edges. Those tables and the comparison with measurements were made beforehand, with older builds of our DFT code. The potential searched cell 1 twice, on slabs with 6 and with 12 Å of the contact, and the first structure was kept unless the second was over 0.02 J/m² lower by that potential. A barrier joins r²SCAN's Fermi level to the bulk's HSE06 band edges through the electrostatic potential in that middle, with spin–orbit coupling in the valence edge. It and the interface energy are means of the cell's two interfaces. The interface energy is against the bulk semiconductor and the strained contact, whose strain energy is the learned potential's, at the chemical potentials given, which are in the middle of any range that is left free, and against the pure element for any added atoms. That with no reservoir has each cell at the potentials that favour it least, of those that the two crystals allow. A relaxation has settled once its forces are under 0.12 eV/Å and the next step promises under 0.03 eV, or once they are under 0.35 eV/Å and two steps have gained under 0.03 eV.", "check_against_measurements": {"summary": "This method failed its comparison with measurements on such contacts. Against published barriers of 12 compound contacts on Si and Ge, half of them sputtered nitrides and most with one reading, it was 0.30 eV off (root mean square). The difference between two contacts was 0.36 eV off, which is worse than the 0.26 eV of predicting none, and had the right sign in only 7 of 18 pairs that differ by 0.2 eV or more. Three of the nitrides, including the worst miss, had an amorphous layer at the interface, which the calculation lacks, but it fails without them too. SiGe and interface energies are unchecked. So these values are this method's, and aren't known to be a real contact's.", "properties": {}}, "notes": ["every interface is clean and at 0 K; the search lets the outer 3 to 4 Å of each crystal mix, which for a reactive metal can take up most or all of the contact, as that may be only 11 Å thick", "the search is short and can miss the lowest arrangement, and the barriers have no image lowering or band bending", "the k-mesh is shifted to leave out the zone's centre, so states at a band's very edge aren't sampled; a negative barrier means that the Fermi level lies in the band, and its size is rough", "VASP supplied the band edges' small steps from the k-mesh to the true extrema, and the spin–orbit shift", "SiGe is an ordered crystal, which stands for the alloy with equal parts"], "electron_barrier_eV": 0.81, "hole_barrier_eV": 0.23, "hse06_band_gap_eV": 1.03, "interface_energy_J_per_m2": 0.67, "interface_energy_with_no_reservoir_J_per_m2": 0.69, "values_are": "means over the cells", "cells_without_a_result": 0, "barrier_standard_error_eV": 0.1, "barrier_standard_error_is": "from the 0.14 eV by which such a contact's cells usually scatter", "chemical_potentials_against_the_elements_eV": {"Si": 0.01, "Ge": 0.01, "Au": -0.14, "Pb": -0.04}, "cells": [{"contact_face": "(211)", "contact_strains_percent": [4.6, -6.0], "area_angstrom2": 107.6, "formula": "Au14Ge70Pb37Si63", "electron_barrier_eV": 0.8, "hole_barrier_eV": 0.23, "interface_energy_J_per_m2": 0.67, "k_mesh": [4, 2, 1], "largest_force_eV_per_angstrom": 0.057, "relaxation_settled": true, "thickest_mixed_layer_angstrom": 0.0, "contact_atoms": 51, "contact_atoms_over_3.6_angstrom_from_the_semiconductors": 33, "structure_from_the_learned_potential": {"lattice_angstrom": [[-3.921, 7.841, 0.0], [-11.762, -3.921, 0.0], [-0.828, 0.34, 40.224]], "species": ["Pb", "Pb", "Pb", "Pb", "Pb", "Pb", "Pb", "Pb", "Pb", "Pb", "Au", "Au", "Au", "Au", "Ge", "Ge", "Ge", "Ge", "Ge", "Ge", "Ge", "Si", "Si", "Si", "Si", "Si", "Si", "Si", "Ge", "Ge", "Ge", "Ge", "Ge", "Ge", "Ge", "Si", "Si", "Si", "Si", "Si", "Si", "Si", "Ge", "Ge", "Ge", "Ge", "Ge", "Ge", "Ge", "Si", "Si", "Si", "Si", "Si", "Si", "Si", "Ge", "Ge", "Ge", "Ge", "Ge", "Ge", "Ge", "Si", "Si", "Si", "Si", "Si", "Si", "Si", "Ge", "Ge", "Ge", "Ge", "Ge", "Ge", "Ge", "Si", "Si", "Si", "Si", "Si", "Si", "Si", "Ge", "Ge", "Ge", "Ge", "Ge", "Ge", "Ge", "Si", "Si", "Si", "Si", "Si", "Si", "Si", "Ge", "Ge", "Ge", "Ge", "Ge", "Ge", "Ge", "Si", "Si", "Si", "Si", "Si", "Si", "Si", "Ge", "Ge", "Ge", "Ge", "Ge", "Ge", "Ge", "Si", "Si", "Si", "Si", "Si", "Si", "Si", "Ge", "Ge", "Ge", "Ge", "Ge", "Ge", "Ge", "Si", "Si", "Si", "Si", "Si", "Si", "Si", "Ge", "Ge", "Ge", "Ge", "Ge", "Ge", "Ge", "Au", "Pb", "Pb", "Au", "Pb", "Pb", "Pb", "Pb", "Pb", "Pb", "Pb", "Au", "Pb", "Pb", "Au", "Pb", "Pb", "Pb", "Au", "Au", "Pb", "Pb", "Pb", "Pb", "Pb", "Pb", "Pb", "Au", "Pb", "Pb", "Au", "Pb", "Pb", "Pb", "Au", "Au", "Pb"], "cartesian_positions_angstrom": [[-2.152, 1.05, -17.791], [-7.525, 3.435, -17.329], [-7.208, 0.058, -17.002], [-11.57, 3.79, -16.794], [-12.347, 0.193, -16.564], [-15.125, 3.404, -16.444], [-3.996, 3.413, -16.061], [-6.149, 5.937, -15.176], [-9.367, 5.937, -15.127], [-9.41, 1.862, -14.903], [-10.357, -2.067, -14.892], [-6.404, 2.061, -14.855], [-1.64, 1.924, -14.852], [-13.355, 2.002, -14.645], [-5.887, 0.165, -13.278], [-9.812, -0.293, -13.23], [-1.966, 0.078, -13.204], [-5.929, 3.926, -13.201], [-13.674, -0.051, -13.228], [-13.761, 3.98, -13.197], [-9.779, 4.015, -13.179], [-3.924, 3.901, -11.864], [-7.832, -0.05, -11.864], [-3.942, 0.08, -11.845], [-11.759, 3.969, -11.844], [-3.949, 7.842, -11.796], [-11.732, -0.028, -11.813], [-7.853, 3.935, -11.775], [-11.757, 1.974, -10.46], [-3.917, 5.859, -10.442], [-7.841, 5.935, -10.434], [-7.866, 1.93, -10.44], [-3.922, 1.988, -10.403], [-7.817, -1.953, -10.397], [-11.762, -1.967, -10.388], [-13.715, 1.958, -9.05], [-5.88, 5.894, -9.042], [-5.902, 1.96, -9.039], [-9.813, 1.961, -9.037], [-5.862, -1.947, -9.014], [-9.791, -1.959, -9.019], [-1.964, 1.968, -9.01], [-5.895, 3.927, -7.65], [-13.715, 3.913, -7.641], [-9.794, 3.921, -7.639], [-13.721, 0.011, -7.632], [-1.955, 0.0, -7.631], [-9.807, 0.004, -7.634], [-5.88, 0.011, -7.627], [-3.917, 0.001, -6.241], [-3.93, 3.924, -6.251], [-3.914, 7.841, -6.244], [-11.764, 0.002, -6.239], [-11.757, 3.919, -6.247], [-7.845, 0.003, -6.243], [-7.841, 3.921, -6.242], [-3.921, 1.96, -4.852], [-3.921, 5.881, -4.852], [-11.762, -1.96, -4.852], [-11.762, 1.96, -4.852], [-7.841, -1.96, -4.852], [-7.841, 1.96, -4.852], [-7.841, 5.881, -4.852], [-5.881, 5.881, -3.465], [-1.96, 1.96, -3.465], [-13.722, 1.96, -3.465], [-9.802, -1.96, -3.465], [-9.802, 1.96, -3.465], [-9.802, 5.881, -3.465], [-5.881, 1.96, -3.465], [-1.96, 0.0, -2.079], [-13.722, 0.0, -2.079], [-13.722, 3.921, -2.079], [-9.802, 0.0, -2.079], [-9.802, 3.921, -2.079], [-5.881, 0.0, -2.079], [-5.881, 3.921, -2.079], [-3.921, 3.921, -0.693], [-3.921, 7.841, -0.693], [-11.762, -0.0, -0.693], [-11.762, 3.921, -0.693], [-7.841, -0.0, -0.693], [-7.841, 3.921, -0.693], [-3.921, -0.0, -0.693], [-3.921, 5.881, 0.693], [-11.762, -1.96, 0.693], [-11.762, 1.96, 0.693], [-7.841, -1.96, 0.693], [-7.841, 1.96, 0.693], [-7.841, 5.881, 0.693], [-3.921, 1.96, 0.693], [-1.96, 1.96, 2.079], [-13.722, 1.96, 2.079], [-9.802, -1.96, 2.079], [-9.802, 1.96, 2.079], [-9.802, 5.881, 2.079], [-5.881, 1.96, 2.079], [-5.881, 5.881, 2.079], [-13.722, 0.0, 3.465], [-13.722, 3.921, 3.465], [-9.802, 0.0, 3.465], [-9.802, 3.921, 3.465], [-5.881, 0.0, 3.465], [-5.881, 3.921, 3.465], [-1.96, 0.0, 3.465], [-3.921, 7.841, 4.852], [-11.762, -0.0, 4.852], [-11.762, 3.921, 4.852], [-7.841, -0.0, 4.852], [-7.841, 3.921, 4.852], [-3.921, -0.0, 4.852], [-3.921, 3.921, 4.852], [-11.78, -1.967, 6.235], [-11.769, 1.953, 6.242], [-7.838, -1.957, 6.239], [-7.829, 1.968, 6.239], [-7.828, 5.877, 6.259], [-3.917, 1.958, 6.243], [-3.928, 5.881, 6.255], [-9.817, -1.937, 7.602], [-9.798, 1.93, 7.612], [-9.8, 5.882, 7.638], [-5.871, 2.049, 7.639], [-13.728, 1.949, 7.645], [-1.966, 1.871, 7.649], [-5.874, 5.872, 7.684], [-5.866, 0.07, 8.942], [-1.993, 3.844, 8.968], [-9.797, 3.87, 8.99], [-13.725, 3.968, 8.984], [-9.817, -0.011, 9.039], [-5.86, 3.966, 9.154], [-1.942, -0.062, 9.144], [-11.768, 3.906, 10.374], [-7.792, 0.022, 10.357], [-11.836, -0.027, 10.379], [-4.0, 0.003, 10.448], [-7.908, 3.926, 10.48], [-3.831, 3.909, 10.522], [-15.586, 3.869, 10.508], [-7.29, -1.951, 11.659], [-12.335, 1.944, 11.672], [-8.499, 5.898, 11.774], [-7.87, 1.932, 11.825], [-11.774, -1.968, 11.818], [-3.182, 5.845, 11.86], [-3.929, 1.924, 11.938], [-5.995, 1.722, 13.42], [-9.515, -1.267, 13.393], [-10.158, 2.015, 13.474], [-1.906, 1.652, 13.43], [-6.576, 6.564, 13.841], [-3.715, 5.208, 14.586], [-6.168, -1.231, 14.445], [-12.444, 0.201, 14.881], [-11.505, -3.295, 15.206], [-4.022, 1.338, 15.48], [-6.692, 3.591, 15.667], [-8.683, -2.527, 15.923], [-8.55, 0.634, 16.218], [-10.182, 3.664, 16.271], [-7.871, 6.272, 16.493], [-13.371, 2.641, 17.216], [-1.538, 2.398, 17.468], [-5.161, 6.823, 17.75], [-11.125, 0.782, 17.639], [-6.556, 1.891, 18.142], [-6.686, -1.252, 18.163], [-10.152, -1.996, 18.513], [-4.307, 3.848, 18.58], [-7.932, 4.463, 18.911], [-3.967, 0.431, 18.977], [-8.959, 0.999, 19.8], [-11.184, 3.469, 19.909], [-1.043, 0.992, 20.153], [-12.641, 0.162, 20.265], [-14.43, 3.164, 20.8], [-8.207, -1.746, 20.837], [-5.937, 6.018, 21.136], [-5.967, 2.276, 21.186], [-5.433, -1.121, 21.593], [-3.585, 4.244, 21.469], [-10.669, 1.894, 22.36], [-10.712, -1.317, 22.382]]}, "structure_relaxed_in_r2scan": {"lattice_angstrom": [[-3.921, 7.841, 0.0], [-11.762, -3.921, 0.0], [-0.844, 0.354, 40.147]], "species": ["Pb", "Pb", "Pb", "Pb", "Pb", "Pb", "Pb", "Pb", "Pb", "Pb", "Au", "Au", "Au", "Au", "Ge", "Ge", "Ge", "Ge", "Ge", "Ge", "Ge", "Si", "Si", "Si", "Si", "Si", "Si", "Si", "Ge", "Ge", "Ge", "Ge", "Ge", "Ge", "Ge", "Si", "Si", "Si", "Si", "Si", "Si", "Si", "Ge", "Ge", "Ge", "Ge", "Ge", "Ge", "Ge", "Si", "Si", "Si", "Si", "Si", "Si", "Si", "Ge", "Ge", "Ge", "Ge", "Ge", "Ge", "Ge", "Si", "Si", "Si", "Si", "Si", "Si", "Si", "Ge", "Ge", "Ge", "Ge", "Ge", "Ge", "Ge", "Si", "Si", "Si", "Si", "Si", "Si", "Si", "Ge", "Ge", "Ge", "Ge", "Ge", "Ge", "Ge", "Si", "Si", "Si", "Si", "Si", "Si", "Si", "Ge", "Ge", "Ge", "Ge", "Ge", "Ge", "Ge", "Si", "Si", "Si", "Si", "Si", "Si", "Si", "Ge", "Ge", "Ge", "Ge", "Ge", "Ge", "Ge", "Si", "Si", "Si", "Si", "Si", "Si", "Si", "Ge", "Ge", "Ge", "Ge", "Ge", "Ge", "Ge", "Si", "Si", "Si", "Si", "Si", "Si", "Si", "Ge", "Ge", "Ge", "Ge", "Ge", "Ge", "Ge", "Au", "Pb", "Pb", "Au", "Pb", "Pb", "Pb", "Pb", "Pb", "Pb", "Pb", "Au", "Pb", "Pb", "Au", "Pb", "Pb", "Pb", "Au", "Au", "Pb", "Pb", "Pb", "Pb", "Pb", "Pb", "Pb", "Au", "Pb", "Pb", "Au", "Pb", "Pb", "Pb", "Au", "Au", "Pb"], "cartesian_positions_angstrom": [[-2.142, 1.099, -17.757], [-7.567, 3.418, -17.284], [-7.267, 0.001, -16.982], [-11.544, 3.792, -16.852], [-12.297, 0.167, -16.472], [-15.117, 3.372, -16.403], [-4.025, 3.494, -15.958], [-6.147, 5.935, -15.15], [-9.342, 5.957, -15.11], [-9.458, 1.835, -14.884], [-10.351, -2.062, -14.939], [-6.409, 2.047, -14.878], [-1.75, 1.92, -14.828], [-13.322, 2.018, -14.579], [-5.893, 0.181, -13.235], [-9.817, -0.344, -13.186], [-1.951, 0.071, -13.169], [-5.912, 3.882, -13.173], [-13.669, -0.058, -13.192], [-13.751, 4.025, -13.176], [-9.799, 4.024, -13.179], [-3.916, 3.9, -11.84], [-7.838, -0.064, -11.842], [-3.938, 0.072, -11.832], [-11.764, 3.969, -11.824], [-3.932, 7.854, -11.777], [-11.733, -0.045, -11.784], [-7.861, 3.917, -11.784], [-11.762, 1.969, -10.452], [-3.915, 5.865, -10.43], [-7.838, 5.917, -10.437], [-7.875, 1.921, -10.438], [-3.908, 1.982, -10.387], [-7.808, -1.962, -10.375], [-11.762, -1.973, -10.358], [-13.714, 1.954, -9.039], [-5.88, 5.89, -9.038], [-5.902, 1.957, -9.04], [-9.816, 1.959, -9.032], [-5.852, -1.954, -9.005], [-9.784, -1.963, -9.004], [-1.962, 1.964, -8.987], [-5.893, 3.922, -7.65], [-13.714, 3.91, -7.633], [-9.792, 3.916, -7.633], [-13.72, 0.01, -7.622], [-1.955, -0.007, -7.623], [-9.807, 0.004, -7.63], [-5.874, 0.009, -7.628], [-3.917, -0.0, -6.238], [-3.929, 3.924, -6.249], [-3.913, 7.839, -6.24], [-11.762, 0.002, -6.236], [-11.756, 3.919, -6.244], [-7.841, 0.004, -6.244], [-7.839, 3.919, -6.241], [-3.921, 1.96, -4.852], [-3.921, 5.881, -4.852], [-11.762, -1.96, -4.852], [-11.762, 1.96, -4.852], [-7.841, -1.96, -4.852], [-7.841, 1.96, -4.852], [-7.841, 5.881, -4.852], [-5.881, 5.881, -3.465], [-1.96, 1.96, -3.465], [-13.722, 1.96, -3.465], [-9.802, -1.96, -3.465], [-9.802, 1.96, -3.465], [-9.802, 5.881, -3.465], [-5.881, 1.96, -3.465], [-1.96, 0.0, -2.079], [-13.722, 0.0, -2.079], [-13.722, 3.921, -2.079], [-9.802, 0.0, -2.079], [-9.802, 3.921, -2.079], [-5.881, 0.0, -2.079], [-5.881, 3.921, -2.079], [-3.921, 3.921, -0.693], [-3.921, 7.841, -0.693], [-11.762, 0.0, -0.693], [-11.762, 3.921, -0.693], [-7.841, 0.0, -0.693], [-7.841, 3.921, -0.693], [-3.921, 0.0, -0.693], [-3.921, 5.881, 0.693], [-11.762, -1.96, 0.693], [-11.762, 1.96, 0.693], [-7.841, -1.96, 0.693], [-7.841, 1.96, 0.693], [-7.841, 5.881, 0.693], [-3.921, 1.96, 0.693], [-1.96, 1.96, 2.079], [-13.722, 1.96, 2.079], [-9.802, -1.96, 2.079], [-9.802, 1.96, 2.079], [-9.802, 5.881, 2.079], [-5.881, 1.96, 2.079], [-5.881, 5.881, 2.079], [-13.722, 0.0, 3.465], [-13.722, 3.921, 3.465], [-9.802, 0.0, 3.465], [-9.802, 3.921, 3.465], [-5.881, 0.0, 3.465], [-5.881, 3.921, 3.465], [-1.96, 0.0, 3.465], [-3.921, 7.841, 4.852], [-11.762, 0.0, 4.852], [-11.762, 3.921, 4.852], [-7.841, 0.0, 4.852], [-7.841, 3.921, 4.852], [-3.921, 0.0, 4.852], [-3.921, 3.921, 4.852], [-11.779, -1.967, 6.235], [-11.77, 1.953, 6.242], [-7.837, -1.958, 6.238], [-7.826, 1.969, 6.236], [-7.832, 5.877, 6.256], [-3.913, 1.959, 6.241], [-3.922, 5.882, 6.254], [-9.815, -1.938, 7.601], [-9.793, 1.93, 7.602], [-9.8, 5.881, 7.634], [-5.866, 2.048, 7.632], [-13.726, 1.948, 7.648], [-1.962, 1.878, 7.649], [-5.873, 5.879, 7.673], [-5.861, 0.074, 8.93], [-1.99, 3.843, 8.976], [-9.797, 3.869, 8.982], [-13.727, 3.967, 8.985], [-9.808, -0.007, 9.031], [-5.86, 3.97, 9.136], [-1.945, -0.057, 9.138], [-11.762, 3.902, 10.363], [-7.783, 0.03, 10.342], [-11.815, -0.014, 10.373], [-4.004, -0.005, 10.443], [-7.903, 3.929, 10.46], [-3.84, 3.918, 10.522], [-15.591, 3.868, 10.504], [-7.268, -1.946, 11.621], [-12.346, 1.948, 11.653], [-8.523, 5.888, 11.757], [-7.825, 1.947, 11.801], [-11.744, -1.957, 11.804], [-3.158, 5.852, 11.845], [-3.944, 1.922, 11.913], [-5.989, 1.679, 13.436], [-9.464, -1.279, 13.388], [-10.132, 2.016, 13.432], [-1.907, 1.67, 13.387], [-6.58, 6.574, 13.865], [-3.7, 5.251, 14.576], [-6.11, -1.237, 14.441], [-12.427, 0.175, 14.795], [-11.513, -3.255, 15.222], [-3.97, 1.342, 15.459], [-6.613, 3.603, 15.721], [-8.686, -2.569, 15.914], [-8.482, 0.685, 16.135], [-10.183, 3.615, 16.23], [-7.862, 6.299, 16.521], [-13.389, 2.588, 17.175], [-1.528, 2.417, 17.497], [-5.174, 6.806, 17.806], [-11.098, 0.743, 17.607], [-6.608, 1.92, 18.26], [-6.692, -1.256, 18.083], [-10.136, -1.991, 18.491], [-4.343, 3.824, 18.559], [-7.984, 4.51, 18.908], [-3.978, 0.465, 18.957], [-9.015, 1.049, 19.772], [-11.249, 3.518, 19.858], [-1.021, 1.017, 20.203], [-12.67, 0.204, 20.26], [-14.457, 3.102, 20.766], [-8.178, -1.652, 20.724], [-5.949, 5.993, 21.088], [-5.975, 2.27, 21.282], [-5.438, -1.078, 21.544], [-3.611, 4.247, 21.507], [-10.691, 1.889, 22.271], [-10.746, -1.403, 22.242]]}}, {"contact_face": "(211)", "contact_strains_percent": [4.6, -6.0], "area_angstrom2": 107.6, "formula": "Au11Ge70Pb34Si63", "electron_barrier_eV": 0.81, "hole_barrier_eV": 0.22, "interface_energy_J_per_m2": 0.67, "k_mesh": [4, 2, 1], "largest_force_eV_per_angstrom": 0.088, "relaxation_settled": true, "thickest_mixed_layer_angstrom": 0.0, "contact_atoms": 45, "contact_atoms_over_3.6_angstrom_from_the_semiconductors": 28, "structure_from_the_learned_potential": {"lattice_angstrom": [[-7.841, -3.921, 0.0], [3.921, -11.762, 0.0], [-2.096, 3.262, 39.036]], "species": ["Pb", "Au", "Pb", "Au", "Pb", "Pb", "Pb", "Pb", "Au", "Pb", "Au", "Pb", "Pb", "Ge", "Ge", "Ge", "Ge", "Ge", "Ge", "Ge", "Si", "Si", "Si", "Si", "Si", "Si", "Si", "Ge", "Ge", "Ge", "Ge", "Ge", "Ge", "Ge", "Si", "Si", "Si", "Si", "Si", "Si", "Si", "Ge", "Ge", "Ge", "Ge", "Ge", "Ge", "Ge", "Si", "Si", "Si", "Si", "Si", "Si", "Si", "Ge", "Ge", "Ge", "Ge", "Ge", "Ge", "Ge", "Si", "Si", "Si", "Si", "Si", "Si", "Si", "Ge", "Ge", "Ge", "Ge", "Ge", "Ge", "Ge", "Si", "Si", "Si", "Si", "Si", "Si", "Si", "Ge", "Ge", "Ge", "Ge", "Ge", "Ge", "Ge", "Si", "Si", "Si", "Si", "Si", "Si", "Si", "Ge", "Ge", "Ge", "Ge", "Ge", "Ge", "Ge", "Si", "Si", "Si", "Si", "Si", "Si", "Si", "Ge", "Ge", "Ge", "Ge", "Ge", "Ge", "Ge", "Si", "Si", "Si", "Si", "Si", "Si", "Si", "Ge", "Ge", "Ge", "Ge", "Ge", "Ge", "Ge", "Si", "Si", "Si", "Si", "Si", "Si", "Si", "Ge", "Ge", "Ge", "Ge", "Ge", "Ge", "Ge", "Pb", "Pb", "Au", "Pb", "Au", "Pb", "Pb", "Pb", "Pb", "Au", "Pb", "Pb", "Pb", "Pb", "Pb", "Pb", "Au", "Pb", "Pb", "Au", "Pb", "Pb", "Pb", "Au", "Au", "Pb", "Pb", "Pb", "Pb", "Pb", "Pb", "Pb"], "cartesian_positions_angstrom": [[-0.976, -3.033, -17.871], [-5.874, -6.274, -17.849], [-3.724, -4.424, -16.781], [-3.638, -13.813, -16.762], [-4.228, -7.568, -15.801], [-4.04, -10.921, -16.456], [0.405, -0.918, -15.753], [1.091, -5.593, -14.958], [-1.897, -5.81, -14.867], [-1.438, -9.742, -15.077], [-2.301, -2.068, -14.991], [1.776, -9.807, -15.0], [-1.504, -13.962, -14.81], [-1.92, -7.705, -13.198], [1.929, -7.664, -13.239], [-1.976, -3.882, -13.252], [-1.922, -11.74, -13.194], [-5.835, -7.199, -13.188], [1.915, -11.971, -13.258], [-5.905, -4.541, -13.118], [-3.904, -7.762, -11.824], [-3.93, -11.718, -11.889], [0.025, -7.804, -11.798], [0.015, -3.829, -11.854], [-0.045, -0.094, -11.835], [-3.918, -3.998, -11.809], [0.006, -11.795, -11.796], [-3.939, -13.726, -10.513], [-3.917, -9.768, -10.466], [0.012, -9.798, -10.431], [0.035, -5.822, -10.444], [-3.954, -2.003, -10.423], [-3.868, -5.884, -10.34], [-0.048, -1.964, -10.344], [-1.96, -9.79, -9.053], [-5.859, -9.775, -9.041], [1.974, -9.8, -9.054], [-2.003, -13.731, -9.06], [-5.881, -5.877, -9.012], [-1.901, -5.858, -8.997], [-2.011, -1.98, -8.992], [-1.973, -11.761, -7.662], [1.97, -7.835, -7.658], [1.945, -11.754, -7.639], [-5.899, -3.912, -7.635], [-1.934, -7.843, -7.637], [-5.866, -7.835, -7.623], [-1.962, -3.92, -7.592], [-3.902, -7.839, -6.244], [-3.939, -3.919, -6.235], [-0.016, -11.758, -6.252], [0.018, -7.844, -6.246], [0.012, -3.919, -6.232], [3.906, -11.762, -6.244], [-3.922, -11.76, -6.251], [-3.921, -5.881, -4.852], [0.0, -13.722, -4.852], [0.0, -9.802, -4.852], [0.0, -5.881, -4.852], [0.0, -1.96, -4.852], [-3.921, -13.722, -4.852], [-3.921, -9.802, -4.852], [-1.96, -9.802, -3.465], [-1.96, -5.881, -3.465], [-1.96, -1.96, -3.465], [1.96, -9.802, -3.465], [1.96, -5.881, -3.465], [-5.881, -5.881, -3.465], [-1.96, -13.722, -3.465], [-1.96, -7.841, -2.079], [-1.96, -3.921, -2.079], [1.96, -11.762, -2.079], [1.96, -7.841, -2.079], [-5.881, -7.841, -2.079], [-5.881, -3.921, -2.079], [-1.96, -11.762, -2.079], [0.0, -11.762, -0.693], [0.0, -7.841, -0.693], [0.0, -3.921, -0.693], [0.0, 0.0, -0.693], [-3.921, -11.762, -0.693], [-3.921, -7.841, -0.693], [-3.921, -3.921, -0.693], [0.0, -9.802, 0.693], [0.0, -5.881, 0.693], [0.0, -1.96, 0.693], [-3.921, -13.722, 0.693], [-3.921, -9.802, 0.693], [-3.921, -5.881, 0.693], [0.0, -13.722, 0.693], [-1.96, -1.96, 2.079], [1.96, -9.802, 2.079], [1.96, -5.881, 2.079], [-5.881, -5.881, 2.079], [-1.96, -13.722, 2.079], [-1.96, -9.802, 2.079], [-1.96, -5.881, 2.079], [1.96, -11.762, 3.465], [1.96, -7.841, 3.465], [-5.881, -7.841, 3.465], [-5.881, -3.921, 3.465], [-1.96, -11.762, 3.465], [-1.96, -7.841, 3.465], [-1.96, -3.921, 3.465], [0.0, -3.921, 4.852], [-3.921, -15.682, 4.852], [-3.921, -11.762, 4.852], [-3.921, -7.841, 4.852], [-3.921, -3.921, 4.852], [0.0, -11.762, 4.852], [0.0, -7.841, 4.852], [-0.012, -1.963, 6.242], [-3.93, -13.723, 6.227], [-3.913, -9.805, 6.25], [-3.887, -5.876, 6.24], [0.026, -13.718, 6.247], [-0.024, -9.805, 6.249], [-0.019, -5.887, 6.257], [-5.864, -5.864, 7.576], [-1.96, -13.666, 7.589], [1.955, -5.93, 7.618], [1.946, -9.87, 7.612], [-1.97, -9.749, 7.684], [-1.95, -1.997, 7.688], [-1.962, -5.869, 7.705], [-5.854, -7.843, 8.915], [-5.846, -3.874, 8.916], [1.912, -7.933, 8.986], [-1.978, -11.734, 9.029], [1.982, -11.795, 9.071], [-1.941, -3.932, 9.157], [-1.998, -7.803, 9.154], [-7.731, -3.92, 10.375], [0.15, -3.914, 10.428], [-3.988, -11.788, 10.388], [-0.015, -11.778, 10.436], [-4.005, -3.917, 10.453], [-4.045, -7.837, 10.492], [0.016, -7.846, 10.496], [-7.186, -5.834, 11.724], [-4.544, -9.862, 11.742], [0.63, -5.87, 11.784], [-3.728, -13.741, 11.779], [-0.234, -9.845, 11.823], [-4.546, -5.857, 11.808], [-0.098, -13.722, 11.863], [-1.683, -2.37, 13.409], [1.961, -9.951, 13.495], [-1.946, -13.6, 13.566], [-2.322, -10.628, 13.559], [-3.683, -5.657, 14.141], [-0.587, -5.227, 14.302], [2.28, -6.941, 14.537], [-2.147, -7.912, 15.141], [-6.509, -4.602, 14.497], [2.308, -12.092, 15.389], [-5.404, -7.718, 15.787], [-0.343, -13.544, 15.988], [-3.726, -13.279, 16.065], [-0.011, -10.314, 16.252], [-0.59, -2.69, 16.977], [-3.425, -4.776, 16.908], [-4.437, -10.568, 17.283], [0.328, -7.036, 17.326], [-2.746, -8.33, 18.243], [-5.823, -5.905, 18.111], [-1.942, -11.667, 18.617], [2.656, -11.306, 18.258], [-1.788, -14.946, 19.212], [0.116, -9.512, 19.107], [-1.269, -4.898, 18.888], [-5.992, -8.73, 19.4], [2.729, -8.251, 19.882], [-3.105, -3.082, 21.33], [-3.891, -6.055, 20.404], [-0.112, -2.057, 20.34], [-0.452, -6.959, 20.785], [-2.0, -9.68, 21.521]]}, "structure_relaxed_in_r2scan": {"lattice_angstrom": [[-7.841, -3.921, 0.0], [3.921, -11.762, 0.0], [-2.116, 3.292, 38.971]], "species": ["Pb", "Au", "Pb", "Au", "Pb", "Pb", "Pb", "Pb", "Au", "Pb", "Au", "Pb", "Pb", "Ge", "Ge", "Ge", "Ge", "Ge", "Ge", "Ge", "Si", "Si", "Si", "Si", "Si", "Si", "Si", "Ge", "Ge", "Ge", "Ge", "Ge", "Ge", "Ge", "Si", "Si", "Si", "Si", "Si", "Si", "Si", "Ge", "Ge", "Ge", "Ge", "Ge", "Ge", "Ge", "Si", "Si", "Si", "Si", "Si", "Si", "Si", "Ge", "Ge", "Ge", "Ge", "Ge", "Ge", "Ge", "Si", "Si", "Si", "Si", "Si", "Si", "Si", "Ge", "Ge", "Ge", "Ge", "Ge", "Ge", "Ge", "Si", "Si", "Si", "Si", "Si", "Si", "Si", "Ge", "Ge", "Ge", "Ge", "Ge", "Ge", "Ge", "Si", "Si", "Si", "Si", "Si", "Si", "Si", "Ge", "Ge", "Ge", "Ge", "Ge", "Ge", "Ge", "Si", "Si", "Si", "Si", "Si", "Si", "Si", "Ge", "Ge", "Ge", "Ge", "Ge", "Ge", "Ge", "Si", "Si", "Si", "Si", "Si", "Si", "Si", "Ge", "Ge", "Ge", "Ge", "Ge", "Ge", "Ge", "Si", "Si", "Si", "Si", "Si", "Si", "Si", "Ge", "Ge", "Ge", "Ge", "Ge", "Ge", "Ge", "Pb", "Pb", "Au", "Pb", "Au", "Pb", "Pb", "Pb", "Pb", "Au", "Pb", "Pb", "Pb", "Pb", "Pb", "Pb", "Au", "Pb", "Pb", "Au", "Pb", "Pb", "Pb", "Au", "Au", "Pb", "Pb", "Pb", "Pb", "Pb", "Pb", "Pb"], "cartesian_positions_angstrom": [[-0.996, -3.009, -17.803], [-5.902, -6.306, -17.762], [-3.787, -4.384, -16.766], [-3.561, -13.81, -16.766], [-4.159, -7.567, -15.77], [-4.1, -11.008, -16.257], [0.376, -0.876, -15.69], [1.048, -5.553, -14.94], [-1.902, -5.781, -14.878], [-1.441, -9.734, -15.066], [-2.299, -2.07, -14.966], [1.777, -9.832, -14.95], [-1.455, -13.966, -14.736], [-1.923, -7.68, -13.188], [1.945, -7.651, -13.234], [-1.968, -3.894, -13.23], [-1.944, -11.723, -13.164], [-5.838, -7.221, -13.162], [1.92, -11.998, -13.211], [-5.907, -4.584, -13.094], [-3.899, -7.773, -11.812], [-3.94, -11.72, -11.861], [0.031, -7.811, -11.806], [0.011, -3.835, -11.826], [-0.037, -0.096, -11.814], [-3.915, -4.001, -11.803], [-0.006, -11.796, -11.781], [-3.94, -13.732, -10.498], [-3.916, -9.77, -10.445], [0.014, -9.796, -10.43], [0.037, -5.832, -10.44], [-3.965, -2.009, -10.418], [-3.867, -5.892, -10.336], [-0.044, -1.966, -10.327], [-1.954, -9.79, -9.048], [-5.859, -9.78, -9.031], [1.971, -9.804, -9.048], [-2.004, -13.732, -9.048], [-5.876, -5.881, -9.001], [-1.903, -5.859, -8.996], [-2.014, -1.986, -8.99], [-1.974, -11.76, -7.658], [1.973, -7.838, -7.653], [1.942, -11.758, -7.639], [-5.896, -3.914, -7.629], [-1.933, -7.842, -7.637], [-5.87, -7.84, -7.618], [-1.96, -3.923, -7.593], [-3.902, -7.839, -6.244], [-3.933, -3.92, -6.234], [-0.015, -11.759, -6.25], [0.018, -7.844, -6.245], [0.009, -3.918, -6.23], [3.906, -11.764, -6.244], [-3.92, -11.76, -6.248], [-3.921, -5.881, -4.852], [0.0, -13.722, -4.852], [0.0, -9.802, -4.852], [0.0, -5.881, -4.852], [0.0, -1.96, -4.852], [-3.921, -13.722, -4.852], [-3.921, -9.802, -4.852], [-1.96, -9.802, -3.465], [-1.96, -5.881, -3.465], [-1.96, -1.96, -3.465], [1.96, -9.802, -3.465], [1.96, -5.881, -3.465], [-5.881, -5.881, -3.465], [-1.96, -13.722, -3.465], [-1.96, -7.841, -2.079], [-1.96, -3.921, -2.079], [1.96, -11.762, -2.079], [1.96, -7.841, -2.079], [-5.881, -7.841, -2.079], [-5.881, -3.921, -2.079], [-1.96, -11.762, -2.079], [0.0, -11.762, -0.693], [0.0, -7.841, -0.693], [0.0, -3.921, -0.693], [0.0, 0.0, -0.693], [-3.921, -11.762, -0.693], [-3.921, -7.841, -0.693], [-3.921, -3.921, -0.693], [0.0, -9.802, 0.693], [0.0, -5.881, 0.693], [0.0, -1.96, 0.693], [-3.921, -13.722, 0.693], [-3.921, -9.802, 0.693], [-3.921, -5.881, 0.693], [0.0, -13.722, 0.693], [-1.96, -1.96, 2.079], [1.96, -9.802, 2.079], [1.96, -5.881, 2.079], [-5.881, -5.881, 2.079], [-1.96, -13.722, 2.079], [-1.96, -9.802, 2.079], [-1.96, -5.881, 2.079], [1.96, -11.762, 3.465], [1.96, -7.841, 3.465], [-5.881, -7.841, 3.465], [-5.881, -3.921, 3.465], [-1.96, -11.762, 3.465], [-1.96, -7.841, 3.465], [-1.96, -3.921, 3.465], [0.0, -3.921, 4.852], [-3.921, -15.682, 4.852], [-3.921, -11.762, 4.852], [-3.921, -7.841, 4.852], [-3.921, -3.921, 4.852], [0.0, -11.762, 4.852], [0.0, -7.841, 4.852], [-0.01, -1.964, 6.24], [-3.928, -13.722, 6.224], [-3.911, -9.802, 6.248], [-3.885, -5.876, 6.238], [0.025, -13.717, 6.245], [-0.017, -9.804, 6.246], [-0.011, -5.886, 6.256], [-5.861, -5.864, 7.568], [-1.959, -13.664, 7.584], [1.962, -5.927, 7.619], [1.954, -9.867, 7.611], [-1.964, -9.75, 7.674], [-1.946, -1.994, 7.679], [-1.954, -5.868, 7.696], [-5.844, -7.837, 8.918], [-5.847, -3.872, 8.898], [1.925, -7.931, 8.983], [-1.969, -11.725, 9.02], [1.989, -11.798, 9.061], [-1.931, -3.928, 9.142], [-1.98, -7.804, 9.14], [-7.727, -3.931, 10.364], [0.156, -3.92, 10.427], [-3.968, -11.779, 10.375], [-0.004, -11.77, 10.43], [-3.998, -3.899, 10.423], [-4.018, -7.824, 10.476], [0.037, -7.837, 10.49], [-7.156, -5.838, 11.713], [-4.527, -9.844, 11.707], [0.656, -5.873, 11.778], [-3.713, -13.741, 11.751], [-0.188, -9.833, 11.824], [-4.538, -5.827, 11.774], [-0.137, -13.721, 11.841], [-1.717, -2.376, 13.371], [2.012, -9.954, 13.526], [-1.952, -13.639, 13.602], [-2.299, -10.669, 13.528], [-3.735, -5.654, 14.133], [-0.566, -5.175, 14.317], [2.282, -6.916, 14.508], [-2.17, -7.86, 15.064], [-6.551, -4.614, 14.412], [2.298, -12.121, 15.377], [-5.418, -7.757, 15.808], [-0.354, -13.553, 16.042], [-3.735, -13.239, 16.12], [-0.072, -10.362, 16.224], [-0.617, -2.693, 17.018], [-3.427, -4.821, 16.918], [-4.52, -10.532, 17.295], [0.289, -7.105, 17.25], [-2.762, -8.311, 18.183], [-5.849, -5.916, 18.136], [-1.951, -11.61, 18.628], [2.597, -11.346, 18.242], [-1.887, -14.9, 19.072], [0.138, -9.504, 19.073], [-1.209, -5.006, 18.804], [-5.982, -8.762, 19.411], [2.733, -8.284, 19.846], [-3.182, -2.985, 21.233], [-3.841, -5.991, 20.332], [-0.085, -2.069, 20.455], [-0.436, -6.987, 20.793], [-2.066, -9.653, 21.458]]}}], "notes_on_the_results": {"notes": ["in cell 2 part of the thin contact has sheared or left its crystal's sites, and the interface energy includes what that gained"]}, "run_times": ["structure search with the learned potential PET-MAD, 2 runs (178 to 182 atoms): 473 to 555 s each on 16 vCPUs (Intel Xeon).", "r²SCAN relaxation in our DFT code (178 atoms): 565 s on 16 vCPUs (Intel Xeon).", "r²SCAN single point in our DFT code (178 atoms): 181 s on 60 vCPUs (AMD EPYC).", "structure search with the learned potential PET-MAD (184 atoms): 1,351 s on 16 vCPUs (AMD EPYC).", "r²SCAN relaxation of a contact's cell in our DFT code (184 atoms): 349 s on 32 vCPUs (Intel Xeon).", "r²SCAN single point of a contact's cell in our DFT code (184 atoms): 74 s on 32 vCPUs (AMD EPYC).", "r²SCAN single point of the bulk semiconductor in our DFT code (2 atoms): 9 s on 16 vCPUs (Intel Xeon).", "r²SCAN single points of the bulk references in our DFT code, 4 runs (1 to 16 atoms): 4 to 44 s each on 8 vCPUs (AMD EPYC, Intel Xeon).", "r²SCAN single points of the bulk references in our DFT code, 2 runs (2 atoms): 3 to 4 s each on 16 vCPUs (AMD EPYC)."]}